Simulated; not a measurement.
{"material": "amorphous SiO₂/largely crystalline HfO₂ with an oxide layer of 50% Mg and 50% Nb", "family": "dipole layers between amorphous silica and largely crystalline hafnia", "design": {"dopant": "Nb", "codopant": "Mg", "share": 50}, "added_cations_1e14_per_cm2": {"Mg": 3.63, "Nb": 3.63}, "method": "Learned potentials made this structure. NEP89 quenched the two films, and PET-MAD relaxed them, and then, with every mass set to 25 u, melted the middle of the stack at 5000 K, held it at 3200 K for 4.5 ps, cooled it to 1400 K in 9 ps and then to 100 K, and relaxed it. r²SCAN at 500 eV (PAW, Γ point, dipole correction) then relaxed it for up to 12 steps, towards 0.12 eV/Å. Atoms tagged 0 stayed where the potentials put them, and those tagged 2 moved as one body. The undoped stacks' and crystalline oxides' values were calculated beforehand in the DFT code, with the same PAW files. A threshold shift is the vacuum step of a blank, which is the same stack with a layer of HfO₂, less this stack's.", "check_against_measurements": "This method missed its check: for six elements, differences between mean shifts were 0.32 V off, where 0.25 was allowed and predicting no change gives 0.44. That supports a large change's direction, and not its size. The other quantities are unchecked. No measured shift was compared for Nb.", "limits": "There is no silicon channel, gate metal or fixed charge, and the layer was put at the interface by hand. The potentials have no explicit long-range electrostatics. PET-MAD's energies favour large dipoles more than r²SCAN's do, so it probably exaggerates differences between layers. The slab's free faces can set its gap. The melt's height is fixed by an assumed volume for each oxide, which the added thickness mostly repeats.", "note": "This is one small glass. Its step scatters from glass to glass by 0.6 to 1.2 V, depending on the layer, so only the mean of many is a prediction. A state's shares are as the DFT code divides it among the atoms, and another division would give other shares.", "zero_of_the_shifts": "The blank only adds HfO₂ to HfO₂, which should shift nothing, yet its vacuum step lies 0.26 ± 0.05 V from that of the stack with no layer, for an unknown cause. So the zero of these shifts is unsure by about that much, and those from the blank were mostly more negative than the measured ones. This layer's mean shift is negative from the blank and positive from the stack with no layer, so the calculation doesn't show which way it moves a threshold.", "threshold_shift_of_all_cells_V": {"mean": -0.062, "standard_error": 0.082, "cells": 128, "mean_from_the_stack_with_no_layer": 0.203}, "r2SCAN": {"vacuum_step_hafnia_less_silica_eV": -1.028, "slab_gap_eV": 3.743, "highest_filled_state_shares": {"O": 0.95, "Si": 0.0, "Hf": 0.03, "Mg": 0.01, "Nb": 0.01}, "lowest_empty_state_shares": {"O": 0.34, "Si": 0.0, "Hf": 0.05, "Mg": 0.01, "Nb": 0.6}, "threshold_shift_V": 0.261, "largest_force_left_eV_per_angstrom": 0.106, "dopants": {"Mg": {"effective_coordination_number": 4.52, "oxygen_bond_angstrom": 2.052, "share_of_its_oxygens_on_Si": 0.24, "share_of_its_oxygens_on_Hf": 0.71}, "Nb": {"effective_coordination_number": 4.76, "oxygen_bond_angstrom": 1.937, "share_of_its_oxygens_on_Si": 0.06, "share_of_its_oxygens_on_Hf": 0.83}}, "Si_O_Si_bridges": 46, "oxygens_on_one_Si": 4, "O_O_bonds": 0}, "structure_from_the_learned_potentials": {"cell_angstrom": [10.5, 10.5, 29.0], "elements": "O Si Si O O Si Si O O Si O O O O O O Si Si O O O O O Si O O O O O Si O O Si Si Si O O O O O Si O Si O O Si O Si O O O O O O Si Si Si O Si O Si O O O O O Si Si Si O O O O O Hf O O O O O Hf O Hf O Hf O O O O Hf O O O O O Hf O Hf Hf O Hf O O Hf Hf O O O O Hf O O Hf O O Hf Hf O Hf Hf O Hf Hf O O O Hf O O O O Hf O Hf O O Hf Hf O O O O O O Mg O O Mg O Mg Nb O O O Nb O O O O Mg O O Nb O Nb O", "tags": "1000100101101101111100110000111110100111001011001001100111001011001001112222122121212212112222211222212112121122122112121111112121122112221111111111111111111111111111", "positions_angstrom": [[1.151, 4.16, 10.669], [0.858, 0.258, 6.566], [0.683, 7.931, 6.218], [0.767, 7.976, 7.848], [7.906, 2.369, 12.438], [5.648, 7.048, 6.472], [1.409, 3.101, 6.631], [5.304, 8.036, 16.116], [6.904, 7.275, 5.42], [2.644, 1.764, 12.109], [10.273, 9.392, 12.809], [8.52, 2.298, 8.093], [4.145, 1.72, 12.572], [6.262, 0.482, 12.729], [2.857, 6.079, 7.937], [1.892, 0.396, 12.523], [2.806, 8.036, 11.082], [5.239, 1.338, 13.68], [6.657, 7.205, 11.228], [2.154, 8.936, 9.928], [10.346, 3.455, 6.372], [1.143, 9.414, 5.684], [1.988, 3.02, 12.848], [9.458, 9.13, 11.379], [4.306, 6.373, 5.816], [8.108, 4.556, 6.872], [7.948, 8.412, 7.504], [8.141, 2.042, 5.62], [8.307, 10.224, 11.489], [7.786, 2.689, 9.447], [9.149, 7.542, 11.351], [2.608, 6.5, 10.622], [5.532, 7.932, 10.357], [8.178, 8.204, 5.884], [7.363, 1.006, 11.715], [1.36, 10.481, 8.088], [1.685, 6.778, 5.69], [2.526, 1.943, 10.496], [6.259, 9.134, 9.499], [1.552, 9.247, 14.746], [8.206, 0.493, 6.174], [6.148, 6.028, 7.62], [8.724, 3.632, 11.87], [6.993, 0.261, 7.268], [1.184, 5.512, 13.189], [1.368, 9.554, 13.164], [1.627, 2.932, 8.218], [8.802, 3.104, 6.697], [10.174, 9.441, 9.956], [5.395, 8.51, 7.202], [6.852, 3.969, 9.123], [9.041, 3.192, 10.351], [4.838, 6.731, 9.515], [9.749, 0.4, 6.688], [2.838, 5.842, 6.343], [2.179, 3.313, 9.703], [8.038, 6.45, 10.881], [4.34, 8.53, 11.264], [6.639, 9.308, 7.937], [1.596, 1.596, 5.998], [1.071, 4.224, 12.312], [2.412, 4.269, 6.058], [10.222, 7.065, 14.806], [6.968, 1.518, 10.201], [9.667, 7.594, 5.694], [8.064, 9.692, 5.179], [3.484, 5.862, 9.408], [0.899, 9.18, 8.939], [7.376, 5.182, 8.189], [8.212, 6.09, 9.286], [8.066, 5.118, 11.815], [3.519, 4.254, 9.6], [4.588, 6.564, 22.01], [4.258, 8.313, 23.821], [3.11, 10.064, 23.395], [7.067, 4.814, 23.774], [10.182, 0.19, 15.858], [9.511, 8.317, 23.818], [7.11, 10.067, 21.815], [1.744, 1.604, 15.435], [0.446, 1.314, 22.288], [8.643, 7.804, 19.567], [5.703, 4.813, 22.296], [1.546, 6.623, 18.972], [3.113, 3.063, 23.392], [1.815, 4.819, 23.771], [9.045, 8.189, 17.038], [7.116, 6.558, 21.813], [3.185, 3.79, 17.903], [6.985, 1.327, 18.372], [4.586, 3.064, 22.002], [4.584, 10.067, 22.01], [9.837, 6.567, 22.005], [1.813, 1.314, 23.761], [9.51, 4.819, 23.821], [4.626, 9.996, 19.381], [3.515, 4.799, 20.167], [8.366, 6.564, 23.398], [5.701, 1.316, 22.3], [9.508, 1.31, 23.816], [8.364, 3.065, 23.403], [5.851, 2.683, 14.32], [1.86, 3.068, 21.808], [9.656, 2.765, 19.55], [9.534, 8.864, 15.23], [7.116, 3.064, 21.817], [4.188, 6.5, 18.152], [9.836, 3.068, 22.013], [0.533, 1.398, 20.28], [7.03, 3.288, 15.76], [9.83, 10.064, 22.0], [7.069, 8.314, 23.767], [6.163, 9.841, 15.878], [1.86, 10.061, 21.808], [1.865, 6.564, 21.808], [2.652, 3.041, 19.746], [7.718, 5.998, 19.836], [4.255, 1.318, 23.821], [1.482, 5.049, 17.505], [3.112, 6.563, 23.396], [0.89, 3.776, 19.164], [5.154, 4.731, 18.347], [3.42, 6.88, 19.933], [1.049, 1.12, 17.813], [0.516, 3.996, 16.037], [8.536, 0.977, 19.573], [0.451, 4.818, 22.294], [6.293, 3.118, 17.78], [1.817, 8.316, 23.765], [6.004, 4.949, 20.2], [0.267, 8.807, 20.137], [8.364, 10.063, 23.397], [7.066, 1.318, 23.776], [1.546, 10.305, 19.41], [6.985, 5.837, 18.03], [4.257, 4.81, 23.816], [0.45, 8.318, 22.29], [5.698, 8.315, 22.296], [5.304, 4.91, 16.156], [5.746, 1.103, 20.018], [8.962, 4.535, 20.08], [3.168, 1.066, 19.768], [9.077, 2.63, 17.636], [5.321, 8.236, 20.22], [8.324, 6.284, 16.681], [10.044, 5.95, 17.729], [2.054, 8.238, 12.503], [1.783, 6.931, 14.31], [7.664, 9.134, 14.814], [8.601, 9.673, 20.344], [10.363, 7.707, 18.481], [8.127, 4.907, 15.35], [6.114, 10.006, 17.986], [10.032, 3.779, 12.781], [10.28, 2.165, 16.134], [3.382, 10.272, 17.458], [2.352, 6.295, 16.193], [8.936, 2.484, 15.009], [4.766, 0.269, 14.798], [9.969, 5.091, 14.533], [0.964, 9.065, 17.68], [3.838, 6.689, 14.137], [4.304, 6.494, 15.838], [2.936, 8.847, 19.714], [1.876, 0.058, 16.387], [7.079, 1.153, 16.332]]}, "structure_after_r2SCAN": {"cell_angstrom": [10.5, 10.5, 29.0], "elements": "O Si Si O O Si Si O O Si O O O O O O Si Si O O O O O Si O O O O O Si O O Si Si Si O O O O O Si O Si O O Si O Si O O O O O O Si Si Si O Si O Si O O O O O Si Si Si O O O O O Hf O O O O O Hf O Hf O Hf O O O O Hf O O O O O Hf O Hf Hf O Hf O O Hf Hf O O O O Hf O O Hf O O Hf Hf O Hf Hf O Hf Hf O O O Hf O O O O Hf O Hf O O Hf Hf O O O O O O Mg O O Mg O Mg Nb O O O Nb O O O O Mg O O Nb O Nb O", "tags": "1000100101101101111100110000111110100111001011001001100111001011001001112222122121212212112222211222212112121122122112121111112121122112221111111111111111111111111111", "positions_angstrom": [[1.178, 4.138, 10.657], [0.858, 0.258, 6.566], [0.683, 7.931, 6.218], [0.767, 7.976, 7.848], [7.947, 2.359, 12.438], [5.648, 7.048, 6.472], [1.409, 3.101, 6.631], [5.387, 7.98, 16.105], [6.904, 7.275, 5.42], [2.673, 1.723, 12.094], [10.306, 9.376, 12.799], [8.52, 2.298, 8.093], [4.163, 1.702, 12.593], [6.282, 0.465, 12.712], [2.857, 6.079, 7.937], [1.929, 0.345, 12.484], [2.811, 8.015, 11.069], [5.265, 1.299, 13.686], [6.665, 7.202, 11.236], [2.159, 8.912, 9.915], [10.346, 3.455, 6.372], [1.143, 9.414, 5.684], [1.973, 2.957, 12.828], [9.479, 9.123, 11.381], [4.306, 6.373, 5.816], [8.108, 4.556, 6.872], [7.948, 8.412, 7.504], [8.141, 2.042, 5.62], [8.33, 10.216, 11.484], [7.797, 2.697, 9.453], [9.164, 7.536, 11.34], [2.62, 6.477, 10.612], [5.539, 7.92, 10.36], [8.178, 8.204, 5.884], [7.392, 1.0, 11.718], [1.36, 10.481, 8.088], [1.685, 6.778, 5.69], [2.577, 1.927, 10.481], [6.265, 9.12, 9.497], [1.606, 9.213, 14.734], [8.206, 0.493, 6.174], [6.148, 6.028, 7.62], [8.742, 3.634, 11.866], [6.993, 0.261, 7.268], [1.26, 5.476, 13.184], [1.402, 9.518, 13.158], [1.627, 2.932, 8.218], [8.802, 3.104, 6.697], [10.175, 9.44, 9.948], [5.395, 8.51, 7.202], [6.852, 3.969, 9.123], [9.056, 3.204, 10.343], [4.855, 6.712, 9.516], [9.749, 0.4, 6.688], [2.838, 5.842, 6.343], [2.208, 3.294, 9.696], [8.045, 6.449, 10.883], [4.342, 8.517, 11.257], [6.639, 9.308, 7.937], [1.596, 1.596, 5.998], [1.104, 4.198, 12.3], [2.412, 4.269, 6.058], [10.294, 7.033, 14.814], [6.995, 1.52, 10.207], [9.667, 7.594, 5.694], [8.064, 9.692, 5.179], [3.499, 5.847, 9.4], [0.899, 9.18, 8.939], [7.376, 5.182, 8.189], [8.208, 6.093, 9.285], [8.073, 5.113, 11.806], [3.546, 4.237, 9.573], [4.644, 6.508, 22.003], [4.314, 8.258, 23.814], [3.166, 10.008, 23.388], [7.123, 4.758, 23.768], [10.261, 0.147, 15.857], [9.567, 8.261, 23.811], [7.166, 10.012, 21.808], [1.799, 1.559, 15.403], [0.502, 1.259, 22.281], [8.711, 7.741, 19.565], [5.759, 4.758, 22.289], [1.592, 6.574, 18.974], [3.169, 3.008, 23.385], [1.871, 4.764, 23.764], [9.085, 8.149, 17.035], [7.172, 6.502, 21.806], [3.23, 3.716, 17.904], [7.035, 1.269, 18.368], [4.642, 3.008, 21.995], [4.64, 10.011, 22.003], [9.893, 6.512, 21.998], [1.87, 1.259, 23.754], [9.566, 4.764, 23.814], [4.691, 9.934, 19.38], [3.553, 4.724, 20.158], [8.422, 6.509, 23.391], [5.757, 1.261, 22.293], [9.564, 1.254, 23.809], [8.42, 3.01, 23.396], [5.899, 2.634, 14.318], [1.916, 3.012, 21.802], [9.71, 2.723, 19.553], [9.594, 8.826, 15.244], [7.172, 3.009, 21.81], [4.231, 6.429, 18.146], [9.892, 3.013, 22.006], [0.605, 1.36, 20.267], [7.069, 3.246, 15.766], [9.886, 10.009, 21.993], [7.125, 8.258, 23.76], [6.222, 9.796, 15.873], [1.916, 10.006, 21.801], [1.921, 6.508, 21.801], [2.672, 2.964, 19.732], [7.755, 5.956, 19.823], [4.311, 1.263, 23.814], [1.537, 4.998, 17.508], [3.168, 6.508, 23.389], [0.926, 3.741, 19.162], [5.202, 4.661, 18.351], [3.468, 6.814, 19.933], [1.117, 1.082, 17.811], [0.592, 3.94, 16.033], [8.592, 0.93, 19.568], [0.507, 4.763, 22.287], [6.361, 3.068, 17.785], [1.873, 8.261, 23.758], [6.044, 4.901, 20.19], [0.324, 8.769, 20.122], [8.42, 10.008, 23.39], [7.123, 1.263, 23.769], [1.616, 10.244, 19.402], [7.033, 5.79, 18.022], [4.313, 4.754, 23.808], [0.506, 8.262, 22.283], [5.755, 8.26, 22.289], [5.363, 4.851, 16.148], [5.817, 1.035, 20.016], [9.003, 4.497, 20.077], [3.234, 1.001, 19.781], [9.147, 2.58, 17.637], [5.393, 8.172, 20.207], [8.362, 6.241, 16.673], [10.105, 5.915, 17.685], [2.066, 8.195, 12.491], [1.85, 6.888, 14.319], [7.735, 9.12, 14.809], [8.669, 9.627, 20.338], [10.424, 7.661, 18.464], [8.193, 4.846, 15.352], [6.174, 9.949, 17.976], [10.056, 3.796, 12.76], [10.324, 2.122, 16.122], [3.434, 10.222, 17.484], [2.409, 6.243, 16.198], [8.991, 2.424, 14.991], [4.81, 0.218, 14.799], [10.037, 5.063, 14.55], [1.019, 9.017, 17.657], [3.89, 6.65, 14.149], [4.369, 6.446, 15.849], [3.0, 8.783, 19.713], [1.946, 0.036, 16.385], [7.128, 1.115, 16.323]]}, "run_times": ["melt and quench of 2 cells with the learned potential PET-MAD, 64 runs (166 atoms): 3,460 to 5,289 s each on 4 vCPUs (AMD EPYC).", "r²SCAN relaxation, 128 runs (166 atoms): 103 to 1,461 s each on 16 vCPUs (AMD EPYC, Intel Xeon).", "HSE06 single point, 4 runs (166 atoms): 423 to 511 s each on 16 vCPUs (AMD EPYC)."]}